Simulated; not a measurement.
{"formula": "ZnTiN2", "space_group": "P3m1", "property": "second-order optical susceptibility", "method": {"name": "r²SCAN perturbation theory to third order, for the electrons at low frequency with the ions held", "program": "The DFT code, with our own scripts for the figures over directions", "known_error": "In our tests on CdTe, ZnGeP₂, GaAs and ZnO, whose gaps in r²SCAN are under 1.5 eV, the largest entries were 1.2, 1.2, 1.35 and 3.2 times those measured with infrared light (ZnO's by Zu et al., arXiv:2304.14532), and a smaller entry was far rougher."}, "notes": ["The response has local fields but no excitons, and keeps r²SCAN's own gap, which is about 1.4 eV on its k-mesh, though a mesh can miss the band edges.", "d is half of χ⁽²⁾, in Voigt's notation with x along a and z along c. Symmetry, and Kleinman's at low frequency, gives the entries that aren't listed, and all change sign in the inverted crystal.", "A powder's d is Kurtz and Perry's root mean square over orientations, which ignores phase matching. The largest d is a size, without its sign.", "The remaining notes are on the crystal's structure and ground state.", "The gap in r²SCAN is typically 20 to 30% too narrow, by our tests."], "caution": "The crystal's structure or ground state is in some doubt; see the notes after the results.", "structure": {"cell": {"a": 3.065, "c": 5.201}, "sites": [["Zn", "1a", 0, 0, 0], ["Ti", "1b", "1/3", "2/3", 0.4513], ["N", "1a", 0, 0, 0.6289], ["N", "1c", "2/3", "1/3", 0.205]], "relaxed_in": "r²SCAN", "starting_structure": "a calculated one from the Alexandria database"}, "values": {"powder_d_pm_per_V": 25.9, "largest_d_with_pump_and_harmonic_polarised_alike_pm_per_V": 35.3, "light_polarised_for_that_d": "at θ = 68° from z and φ = 30° from x", "d_pm_per_V": {"d33": 33.9, "d31": -21.5, "d22": 20.5}, "refractive_indices_for_light_polarised": {"across c": 3.432, "along c": 2.94}, "miller_ratio_pm_per_V": 0.028}, "ground_state": {"method": "r²SCAN", "program": "dft", "energy_above_hull_meV_per_atom": 44, "magnetic_order": "none"}, "notes_on_the_results": {"notes": ["Miller's ratio is the powder's d over the cube of the mean linear susceptibility. The run bounds its own numerical error at 0.04 pm/V in an entry of d.", "The remaining notes are on the crystal's structure and ground state.", "In a separate calculation of its elastic constants at 0 K, a strain lowered the structure's energy, so it came out mechanically unstable. These values are for it undistorted.", "The crystal lies 44 meV per atom above another structure of this formula, one from the Materials Project in space group Pna2_1."]}, "run_times": {"this_property": ["r²SCAN DFPT Raman tensors and χ⁽²⁾ with their ground state (4 atoms, 320 k-points, 1,008-point k-mesh for the density and further k-points of its own for the field's response): 36 s on 16 vCPUs (AMD EPYC)."]}}